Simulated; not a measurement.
{"formula": "CuMgV2O7", "space_group": "P2/c", "property": "magnetic ground state among collinear orders", "method": {"name": "r²SCAN+U (U = 3 eV on Cu and 1 eV on V)", "program": "dft", "known_error": "It can choose the wrong order, or give one to a crystal that really has none, and on three antiferromagnets of divalent Cu in our tests, r²SCAN with a U made the strongest coupling 1.3 to 1.9 times the measured one. Its competing phases and elements may have used any of our builds. Put on one zero, their energies agreed within 0.13 meV per atom in nine of ten, but about one magnetic run in fifty ended in another state."}, "notes": ["The moments are spins alone, and a site's is that within a sphere whose radius is about 0.4 of its atom's shortest bond.", "A label such as Cu1 counts that element's sites, in the structure's order.", "In our tests on ten oxides and oxychlorides of divalent Cu, the gap in r²SCAN with a U missed measured ones by 0.4 eV on average, and was from 1.0 too narrow to 0.4 too wide."], "caution": "Some of these results are doubtful; see the notes after them.", "structure": {"cell": {"a": 9.677, "b": 8.33, "c": 10.193, "beta": 96.56}, "sites": [["Cu", "2e", 0, 0.0617, 0.25], ["Cu", "4g", 0.296, 0.4292, 0.9088], ["Mg", "2e", 0, 0.428, 0.25], ["Mg", "4g", 0.3513, 0.0673, 0.9198], ["V", "4g", -0.0128, 0.2227, 0.5449], ["V", "4g", 0.3292, 0.284, 0.2096], ["V", "4g", 0.333, 0.2407, 0.624], ["O", "2f", 0.5, 0.3567, 0.25], ["O", "4g", -0.0457, 0.401, 0.6065], ["O", "4g", 0.0257, 0.2325, 0.1261], ["O", "4g", 0.1044, 0.076, 0.885], ["O", "4g", 0.1605, 0.1713, 0.5939], ["O", "4g", 0.2221, 0.4249, 0.2685], ["O", "4g", 0.3061, 0.2555, 0.0397], ["O", "4g", 0.3153, 0.1106, 0.2845], ["O", "4g", 0.3566, 0.2638, 0.7933], ["O", "4g", 0.3473, 0.4104, 0.5407], ["O", "4g", 0.4287, 0.0912, 0.5682]], "relaxed_in": "r²SCAN+U (U = 3 eV on Cu and 1 eV on V)", "starting_structure": "a calculated one from the Materials Project"}, "values": {"magnetic_order": "antiferromagnetic", "kind_of_order_is_decided_in_this_method": true, "net_moment_μB_per_formula_unit": 0.0, "site_moments_μB": {"Cu1": [0.71, -0.71], "Cu2": [0.71, -0.71], "O3": [0.06, -0.06], "O4": [0.04, -0.04], "O6": [0.04, -0.04], "O7": [0.06, -0.06], "O9": [0.05, -0.05]}, "list_of_orders": [{"order": "the ground state's order (spins opposed in all of the Cu2–Cu2 pairs at 4.33 Å, none of the Cu1–Cu2 pairs at 5.15 Å and all of the Cu1–Cu1 pairs at 5.20 Å)", "energy_meV_per_magnetic_atom": -4.1}, {"order": "spins opposed in none of the Cu2–Cu2 pairs at 4.33 Å, none of the Cu1–Cu2 pairs at 5.15 Å and all of the Cu1–Cu1 pairs at 5.20 Å", "energy_meV_per_magnetic_atom": -4.0}, {"order": "spins opposed in none of the Cu2–Cu2 pairs at 4.33 Å, half of the Cu1–Cu2 pairs at 5.15 Å and all of the Cu1–Cu1 pairs at 5.20 Å", "energy_meV_per_magnetic_atom": -3.8}, {"order": "parallel spins", "energy_meV_per_magnetic_atom": 0}]}, "ground_state": {"method": "r²SCAN+U", "program": "dft", "energy_above_hull_meV_per_atom": 10}, "notes_on_the_results": {"notes": ["By their coarse meshes of k-points, the list's energies can be several meV off.", "The crystal's relaxation moved far from the starting structure.", "Spins are opposed in all of the Cu2–Cu2 pairs at 4.33 Å and in none of the Cu1–Cu2 pairs at 5.15 Å. The spins form alternating (111) layers, 1.9 to 3.3 Å apart.", "This is the lowest state found from 32 collinear starts. The list's distances and energies, per Cu, are from rougher runs with fewer k-points, on the structure relaxed from parallel spins. With the full k-points, and relaxed only where that promised a gain, this state lies 4.1 meV per Cu below parallel spins. Relaxing this order promised next to no gain, so its structure is the one to which the parallel start relaxed. The list leaves out further states, from −3.6 up.", "The electrons with a U may settle in several states, and this is the lowest that a search found in this cell."]}}